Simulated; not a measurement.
{"formula": "Ag6InGa12", "space_group": "R-3m", "property": "relaxed structure and formation energy", "method": {"name": "r²SCAN", "program": "dft", "known_error": "On alloys and other crystals with few anions or none in our tests, it missed measured formation enthalpies by 0.05 eV per atom and volumes by 1.5% on average. Its competing phases and elements may have used any of our builds. Put on one zero, their energies agreed within 0.13 meV per atom in nine of ten, but about one magnetic run in fifty ended in another state."}, "notes": ["A learned potential took the relaxation's first steps, and DFT finished it. No distortion of lower symmetry was looked for, except any that an order of spins or orbitals brings, so the crystal may be unstable against one.", "The hull is built from a list of measured and predicted phases of these elements, in the same method. Most of those were relaxed by a learned potential and then loosely by DFT, which in a few left the potential's cell as it was.", "In our tests the cohesive energies of 22 transition metals missed by 0.4 eV per atom on average, and a compound carries its elements' errors in proportion.", "The states at the Fermi level are averaged over about 0.1 eV.", "A label such as Ga1 counts that element's sites, in the structure's order.", "The formation energy is relative to fcc Ag, tetragonal In and α-Ga.", "Our list of phases has no other structure of this formula, so none was compared."], "structure": {"cell": {"a": 12.443, "c": 8}, "sites": [["Ag", "18h", 0.1225, 0.8775, 0.5794], ["In", "3a", 0, 0, 0], ["Ga", "18g", 0.3745, 0, 0.5], ["Ga", "18h", 0.0909, 0.9091, 0.2471]], "relaxed_in": "r²SCAN", "before_relaxation": {"source": "a calculated one from the Alexandria database", "space_group": "R-3m", "cell": {"a": 12.113, "c": 8.793}, "sites": [["Ag", "18h", 0.1305, 0.8695, 0.567], ["In", "3a", 0, 0, 0], ["Ga", "18g", 0.3857, 0, 0.5], ["Ga", "18h", 0.0828, 0.9172, 0.2694]]}}, "values": {"formation_energy_eV_per_atom": 0.072, "energy_above_hull_meV_per_atom": 86, "cohesive_energy_eV_per_atom": 2.75, "band_gap_eV": 0.0, "states_at_fermi_level_per_eV_per_atom": 0.31, "unenhanced_sommerfeld_coefficient_mJ_per_K2_per_mol_of_atoms": 0.74, "density_g_per_cm3": 7.42, "volume_Å3_per_atom": 18.82, "magnetic_order": "none", "dimensions_of_bonding": 3, "is_polar": false, "nearest_neighbours_Å": {"Ga–Ga": 2.69, "Ag–Ga": 2.73, "In–Ga": 2.78}, "neighbours": {"Ag": "8 Ga at 2.73 to 2.88 Å and 2 Ag at 2.93 Å", "In": "6 Ga at 2.78 Å", "Ga1": "5 Ga (2 at 2.69, 2 at 2.81 and 1 at 3.12 Å) and 4 Ag (2 at 2.73 and 2 at 2.79 Å)", "Ga2": "2 Ga at 2.69 Å, 4 Ag (1 at 2.74, 2 at 2.75 and 1 at 2.88 Å) and 1 In at 2.78 Å"}, "lowest_mixture_of_other_formulas": [{"formula": "Ga", "share_of_atoms": 0.579}, {"formula": "Ag3Ga", "space_group": "R3", "share_of_atoms": 0.21, "formation_energy_eV_per_atom": -0.014, "structure_is_by_analogy": true}, {"formula": "Ag3In", "space_group": "Pmmn", "share_of_atoms": 0.21, "formation_energy_eV_per_atom": -0.054, "structure_is_by_analogy": true}], "energy_above_that_mixture_meV_per_atom": 86}, "notes_on_the_results": {"notes": ["No lower state came from starting with parallel spins."]}, "run_times": {"relaxation_and_ground_state": ["The learned potential PET-MAD, first guess at the structure, which DFT may not use (19 atoms): 9 s on 4 vCPUs (AMD EPYC).", "r²SCAN single point, 2 runs (19 atoms): 19 s (100 k-points, light settings) and 22 s (3×3×3 k-mesh, spin-polarised) on 4 vCPUs (Intel Xeon).", "r²SCAN single point, 3 runs (19 atoms): from 15 s (100 k-points, spin-polarised, light settings) to 17 s (7×7×7 k-mesh) on 16 vCPUs (Intel Xeon), summing to 47 s.", "r²SCAN relaxation, 2 runs (19 atoms): 24 s (5×5×5 k-mesh, 8 steps) and 1.8 min (7×7×7 k-mesh, 11 steps) on 16 vCPUs (Intel Xeon).", "r²SCAN single point with band energies (19 atoms, 5×5×5 k-mesh, bands at 103 k-points): 25 s on 16 vCPUs (Intel Xeon).", "Together these used 58 vCPU-minutes."]}}